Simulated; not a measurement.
{"formula": "Y2Pd2Ge", "space_group": "C2/c", "property": "Bader charges", "method": {"name": "r²SCAN, with Bader's analysis of the density", "program": "our DFT code", "known_error": "In our tests on over 100 crystals, our DFT code's and VASP's mean charges of an element differed by 0.01 e in the median, and by about 0.3 e at most, in perchlorates, where our DFT code's match a calculation with all the electrons."}, "notes": ["A Bader charge is not an oxidation state: in a salt it's usually smaller, and in an alloy it also counts how the atoms share the space.", "Our own script averages the atoms' charges, and gives any maximum of the density on a bond between two like atoms of a non-metal or metalloid to those atoms.", "Electrons between the atoms, as in an electride, count as an atom's unless the density has a maximum there."], "structure": {"cell": {"a": 9.511, "b": 6.022, "c": 7.522, "beta": 109.77}, "sites": [["Y", "8f", 0.1619, 0.1159, 0.1572], ["Pd", "8f", 0.1159, 0.3756, 0.4703], ["Ge", "4e", 0, 0.7158, 0.25]], "relaxed_in": "r²SCAN", "starting_structure": "a calculated one from the Alexandria database"}, "values": {"mean_charges_e": {"Y": 1.66, "Pd": -1.12, "Ge": -1.07}, "mean_basin_volumes_Å3": {"Y": 15.7, "Pd": 23.0, "Ge": 24.0}}, "ground_state": {"method": "r²SCAN", "program": "our DFT code", "energy_above_hull_meV_per_atom": 64, "magnetic_order": "none"}, "run_times": {"this_property": ["Our DFT code, r²SCAN single point with Bader charges (10 atoms, 432 k-points): 16 s on 16 vCPUs (Intel Xeon)."]}}